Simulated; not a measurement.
{"formula": "SrZn2F6", "space_group": "C2/m", "property": "surface energy and band edges", "of": {"face": "(1 1 0)", "termination": "F, with F at 0.21 Å and Zn at 0.62 Å beneath it as cut"}, "method": {"name": "r²SCAN on a slab, with HSE06 for the band edges that are marked so", "program": "dft", "known_error": "In our tests on ten faces, ionisation energies were on average 0.4 eV off in HSE06 and 0.8 in r²SCAN, and up to 1.1 and 1.7 too low (MgO), and seven faces' affinities 0.3 and 0.4 eV off on average, and up to 0.9 and 1.2; the surface energy is untested."}, "notes": ["The cut breaks 5.6 Sr–F (2.45 Å) and 5.6 Zn–F (2.06 Å) bonds per nm², for the two new faces together.", "The slab is bare and stoichiometric. A learned potential (PET-OMat) chose its cut and starting positions, from which r²SCAN relaxed it, with its middle held. A reconstruction may have been missed.", "The remaining notes are on the crystal's structure and ground state.", "The gap of a halide in r²SCAN is typically 25 to 35% too narrow, by our tests."], "caution": "The crystal's structure or ground state is in some doubt; see the notes after the results.", "structure": {"cell": {"a": 10.188, "b": 4.01, "c": 7.389, "beta": 119.24}, "sites": [["Sr", "2a", 0, 0, 0], ["Zn", "4i", 0.1731, 0, 0.5931], ["F", "4i", 0.0175, 0, 0.6844], ["F", "4i", 0.2855, 0, 0.4154], ["F", "4i", 0.3422, 0, 0.877]], "relaxed_in": "r²SCAN", "starting_structure": "a calculated one from the Alexandria database", "slab": {"atoms": 45, "thickness_A": 18.3, "surface_cell": {"a": 5.47, "b": 6.91, "gamma": 107.8}}}, "values": {"surface_energy_J_per_m2": 0.44, "ionisation_energy_eV": 7.92, "electron_affinity_eV": 2.73, "ionisation_energy_hse06_eV": 9.25, "electron_affinity_hse06_eV": 2.31, "gap_at_face_eV": 5.18, "tensile_surface_stress_averaged_over_directions_N_per_m": 0.7, "outer_atoms_move_out_from_slab_middle_A": {"F": -0.08}}, "ground_state": {"method": "r²SCAN", "program": "dft", "energy_above_hull_meV_per_atom": 28, "magnetic_order": "none"}, "notes_on_the_results": {"notes": ["The remaining notes are on the crystal's structure and ground state.", "Another structure of this formula, one from Alexandria in space group P-31m, lies 16 meV per atom below the crystal."]}, "run_times": {"this_property": ["The learned potential PET-OMat, first guess at the structure, which DFT may not use (9 atoms): 6 s on 4 vCPUs (AMD EPYC).", "The learned potential PET-OMat, screening and relaxations of candidate slabs, 3 runs (at most 128 atoms): from 64 s (1 face) to 5.3 min (13 faces) on 16 vCPUs (AMD EPYC), summing to 7.5 min.", "r²SCAN relaxation in a fixed cell, 6 runs (cell with vacuum): from 11 s (27 atoms, 16 k-points, 4 steps) to 43 s (81 atoms, 6 k-points, 6 steps) on 16 vCPUs (Intel Xeon), summing to 2.5 min.", "r²SCAN single point, 7 runs: from 10 s (9 atoms, 108 k-points) to 43 s (27 atoms, 15 k-points, cell with vacuum) on 4 vCPUs (Intel Xeon), summing to 2.3 min.", "r²SCAN single point, 5 runs (cell with vacuum): from 16 s (27 atoms, 12 k-points) to 62 s (45 atoms, 12 k-points) on 16 vCPUs (Intel Xeon), summing to 2.7 min.", "r²SCAN single point with band energies, 3 runs (cell with vacuum): from 49 s (45 atoms, 12 k-points, bands at 29 k-points) to 94 s (45 atoms, 15 k-points, bands at 32 k-points) on 16 vCPUs (Intel Xeon), summing to 3.3 min.", "r²SCAN single point with band energies, 2 runs (9 atoms, bands at 1 k-point): 8 s (45 k-points) and 9 s (60 k-points) on 4 vCPUs (Intel Xeon).", "HSE06 single point with band energies (9 atoms, 45 k-points, bands at 2 k-points): 9 s on 16 vCPUs (Intel Xeon).", "HSE06 single point, 3 runs (cell with vacuum): from 38 s (27 atoms, 9 k-points) to 1.8 min (54 atoms, 4 k-points) on 16 vCPUs (Intel Xeon), summing to 3.2 min.", "Together these used 5.3 vCPU-hours.", "These runs were for 3 cuts of its faces together."]}}